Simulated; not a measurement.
{"formula": "Cu2Br3Cl", "space_group": "C2/m", "property": "altermagnetism and spin splitting", "method": {"name": "r²SCAN+U+rVV10 (U = 3 eV on Cu)", "program": "dft", "known_error": "Its classing of a given order agreed with a second analysis for all 137 antiferromagnets in our tests, so it is as sure as the calculated order and structure."}, "notes": ["The remaining notes are on the crystal's structure and ground state.", "In our tests on five chlorides and bromides, the gap in r²SCAN with a U was up to 1.5 eV too narrow.", "r²SCAN+U+rVV10 can choose the wrong magnetic order, or give one to a crystal that really has none."], "structure": {"cell": {"a": 18.558, "b": 3.46, "c": 11.947, "beta": 131.59}, "sites": [["Cu", "4i", 0.1216, 0, 0.3673], ["Cu", "4i", 0.3765, 0, 0.124], ["Br", "4i", 0.1828, 0, 0.8115], ["Br", "4i", 0.3216, 0, 0.6981], ["Br", "4i", 0.4325, 0, 0.5617], ["Cl", "4i", 0.0696, 0, 0.9323]], "relaxed_in": "r²SCAN+U+rVV10 (U = 3 eV on Cu)", "starting_structure": "a calculated one from the Alexandria database"}, "values": {"is_altermagnet": false, "largest_spin_moment_within_a_sphere_μB": 0.52}, "ground_state": {"method": "r²SCAN+U+rVV10", "program": "dft", "energy_above_hull_meV_per_atom": 8, "magnetic_order": "antiferromagnetic"}, "notes_on_the_results": {"notes": ["In the calculated order, spins are parallel out to 3.96 Å, and opposed in all of the Cu1–Cu2 pairs at 6.14 Å and in none at 6.21 Å. An element's sites are numbered as they come in the structure. The real crystal's pattern can be another.", "It isn't an altermagnet, since a translation takes one spin's atoms to the other's, which makes the two spins' bands the same at every k-point. None of the orders that were searched is one."]}}